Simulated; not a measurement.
{"formula": "HfTi2Pd4Sb4", "space_group": "I-42m", "property": "relaxed structure and formation energy", "method": {"name": "r²SCAN", "program": "dft", "known_error": "On compounds other than oxides and halides in our tests, it missed measured formation enthalpies by 0.06 eV per atom and volumes by 1.6% on average. Its competing phases and elements may have used one too. Put on one zero, their energies agreed within 0.13 meV per atom in nine of ten, but about one magnetic run in fifty ended in another state."}, "notes": ["A learned potential took the relaxation's first steps, and DFT finished it. No distortion of lower symmetry was looked for, except any that an order of spins or orbitals brings, so the crystal may be unstable against one.", "The values with spin–orbit coupling rest on a further run, with no atom moved. All the others leave it out.", "The hull is built from a list of measured and predicted phases of these elements, in the same method. Most of those were relaxed by a learned potential and then loosely by DFT, which in a few left the potential's cell as it was.", "In our tests the cohesive energies of 22 transition metals missed by 0.4 eV per atom on average, and a compound carries its elements' errors in proportion.", "A label such as Sb1 counts that element's sites, in the structure's order.", "Our list of phases has no other structure of this formula, so none was compared."], "caution": "Some of these results are doubtful; see the notes after them.", "structure": {"cell": {"a": 6.233, "c": 12.271}, "sites": [["Hf", "2a", 0, 0, 0], ["Ti", "4d", 0, 0.5, 0.25], ["Pd", "8i", 0.2405, 0.2405, 0.1317], ["Sb", "4c", 0, 0.5, 0], ["Sb", "4e", 0, 0, 0.2608]], "relaxed_in": "r²SCAN", "before_relaxation": {"source": "a calculated one from the Open Quantum Materials Database", "space_group": "I-42m", "cell": {"a": 6.249, "c": 12.297}, "sites": [["Hf", "2a", 0, 0, 0], ["Ti", "4d", 0, 0.5, 0.25], ["Pd", "8i", 0.241, 0.241, 0.1315], ["Sb", "4c", 0, 0.5, 0], ["Sb", "4e", 0, 0, 0.2609]]}}, "values": {"formation_energy_eV_per_atom": -0.684, "energy_above_hull_meV_per_atom": 5, "cohesive_energy_eV_per_atom": 4.53, "band_gap_eV": 0.77, "gap_is_direct": false, "least_direct_gap_eV": 1.02, "density_g_per_cm3": 8.27, "volume_Å3_per_atom": 21.67, "magnetic_order": "none", "formation_energy_with_spin_orbit_eV_per_atom": -0.68, "band_gap_with_spin_orbit_eV": 0.72, "least_direct_gap_with_spin_orbit_eV": 0.99, "dimensions_of_bonding": 3, "is_polar": false, "nearest_neighbours_Å": {"Pd–Sb": 2.64, "Ti–Pd": 2.64, "Hf–Pd": 2.67}, "neighbours": {"Hf": "4 Pd at 2.67 Å and 6 Sb (4 at 3.12 and 2 at 3.20 Å)", "Ti": "4 Pd at 2.64 Å and 6 Sb (2 at 3.07 and 4 at 3.12 Å)", "Pd": "2 Ti at 2.64 Å, 4 Sb (1 at 2.64, 1 at 2.65 and 2 at 2.73 Å) and 1 Hf at 2.67 Å", "Sb1": "4 Pd at 2.73 Å, 2 Ti at 3.07 Å and 2 Hf at 3.12 Å", "Sb2": "4 Pd (2 at 2.64 and 2 at 2.65 Å), 4 Ti at 3.12 Å and 1 Hf at 3.20 Å"}, "lowest_mixture_of_other_formulas": [{"formula": "Ti3Pd4Sb4", "space_group": "I-42m", "share_of_atoms": 0.667, "formation_energy_eV_per_atom": -0.656, "structure_is_from": "OQMD"}, {"formula": "Hf3Pd4Sb4", "space_group": "I-42m", "share_of_atoms": 0.333, "formation_energy_eV_per_atom": -0.753, "structure_is_from": "OQMD"}], "energy_above_that_mixture_meV_per_atom": 5}, "notes_on_the_results": {"notes": ["The formation energy is relative to hcp Hf, ω-Ti (lower in r²SCAN than its usual form), fcc Pd (ferromagnetic in r²SCAN, unlike the real metal; the moments lower it by about 10 meV per atom) and rhombohedral Sb.", "No moments survive from a start with parallel spins.", "The band gap is indirect, from Γ to a point near k = (0.06, 0, 1). The least direct gap lies at Γ. Here k is in the reciprocal axes of the conventional cell.", "Without spin–orbit coupling, a narrow gap in r²SCAN of a compound of Sb, Te, Hg or Tl can be too wide as well as too narrow."]}, "run_times": {"relaxation_and_ground_state": ["The learned potential PET-MAD, first guess at the structure, which DFT may not use (11 atoms): 14 s on 4 vCPUs (AMD EPYC).", "r²SCAN single point, 4 runs (11 atoms): from 13 s (75 k-points) to 23 s (6×6×6 k-mesh) on 4 vCPUs (AMD EPYC), summing to 74 s.", "r²SCAN relaxation (11 atoms, 75 k-points, 5 steps): 20 s on 4 vCPUs (AMD EPYC).", "r²SCAN single point with band energies, 2 runs (11 atoms, 5×5×5 k-mesh): 19 s (bands at 6 k-points) and 38 s (bands at 61 k-points) on 4 vCPUs (AMD EPYC).", "r²SCAN+SOC single point with band energies (11 atoms, 75 k-points, bands at 10 k-points): 43 s on 16 vCPUs (Intel Xeon).", "Together these used 22 vCPU-minutes."]}}